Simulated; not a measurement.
{"formula": "Ba6Mg7F26", "space_group": "Immm", "property": "band gap under pressure", "method": {"name": "r²SCAN, from cells of slightly less and more volume with the shape and atoms relaxed, at 0 K", "program": "dft", "known_error": "In our tests of r²SCAN on nine mostly stiff crystals without moments, the gap's dE/d ln V was on average 1.0 eV from the measured one and its dE/dP 7 meV per GPa, though a soft crystal's error per GPa can be many times that."}, "notes": ["The remaining notes are on the crystal's structure and ground state.", "The gap of a halide in r²SCAN is typically 25 to 35% too narrow, by our tests."], "caution": "Some of these results are doubtful; see the notes after them.", "structure": {"cell": {"a": 5.834, "b": 12.132, "c": 15.038}, "sites": [["Ba", "4i", 0, 0, 0.1468], ["Ba", "8l", 0, 0.2395, 0.351], ["Mg", "2b", 0, 0.5, 0.5], ["Mg", "4f", 0.2532, 0.5, 0], ["Mg", "4g", 0, 0.2323, 0], ["Mg", "4j", 0.5, 0, 0.2789], ["F", "4i", 0, 0, 0.4113], ["F", "4j", 0.5, 0, 0.1303], ["F", "4j", 0.5, 0, 0.4108], ["F", "8l", 0, 0.2193, 0.1274], ["F", "8n", 0.2507, 0.1123, 0], ["F", "8n", 0.2562, 0.3367, 0], ["F", "16o", 0.2322, 0.3865, 0.2421]], "relaxed_in": "r²SCAN", "starting_structure": "a calculated one from the Materials Project"}, "values": {"gap_slope_with_pressure_meV_per_GPa": 82.4, "gap_slope_with_log_volume_eV": -5.93, "least_direct_gap_slope_with_log_volume_eV": -5.82, "hydrostatic_bulk_modulus_GPa": 72.0}, "ground_state": {"method": "r²SCAN", "program": "dft", "energy_above_hull_meV_per_atom": 1, "band_gap_eV": 8.07, "magnetic_order": "none"}, "notes_on_the_results": {"notes": ["With 2% less and more volume (steps of 0.02 in ln V), and the shape and atoms relaxed, the pressure changes by +1.51 and −1.37 GPa, which is a bulk modulus of 72.0 GPa. Each 1% of volume changes a by 0.21%, b by 0.26% and c by 0.53%.", "The r²SCAN gap changes by +119 meV when squeezed and by −118 meV when stretched, so dE/d ln V is −5.93 eV and dE/dP is 82.4 meV per GPa.", "The least direct gap changes by +117 meV when squeezed and by −116 meV when stretched, so its dE/d ln V is −5.82 eV and its dE/dP is 80.8 meV per GPa.", "Its elastic constants didn't settle whether the structure is mechanically stable, and these results are for it with its symmetry kept."]}, "run_times": {"this_property": ["r²SCAN relaxation in a fixed cell, 6 runs (39 atoms, 81 k-points): from 30 s (2 steps) to 49 s (5 steps) on 16 vCPUs (AMD EPYC), summing to 3.9 min.", "r²SCAN single point with band energies, 3 runs (39 atoms, 24 k-points): from 20 s (bands at 41 k-points) to 24 s (bands at 42 k-points) on 16 vCPUs (AMD EPYC), summing to 67 s.", "Together these used 81 vCPU-minutes."]}}